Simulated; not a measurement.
{"formula": "MgAu2ZnAl", "space_group": "P3m1", "property": "optical response and colour of a metal", "method": {"name": "r²SCAN", "program": "dft", "known_error": "In our tests on 21 metals, its reflectance near 633 nm missed the measured one by 4 percentage points in the median, but by 19 to 28 in copper, TiN and AuAl₂, and in an earlier test by 38 in VN."}, "notes": ["The spectrum is that of independent particles, without local fields or spin–orbit coupling. The free electrons' damping isn't calculated, but taken as 0.1 eV. The transitions between bands are smeared by 0.1 eV, and their lifetimes, which would smooth peaks and dips, are left out.", "A reflectance is a flat surface's at normal incidence, and the colour is that of its mirror reflection in daylight. They and ε are means over polarisations. The film is free-standing and has that mean ε, and the sunlight is AM1.5G. The sphere is far smaller than the wavelength, and a value for a range is a mean over photon energy. The dip is the lowest clear local minimum from 390 to 750 nm, and its place is only rough.", "r²SCAN puts the filled d bands of Au too high, so any transitions from them begin too low, in a true metal by some tenths of an eV.", "The lowest plasmon is taken as the first energy at which ε₁ rises through zero with an ε₂ under 2, or under 5 if that zero is sharp. The strongest peak of energy loss can lie far higher. Over 8 eV ε₁ often grazes zero, so the plasmon can be many eV wide, and another zero could have counted. Its energy hasn't been tested against measurement."], "structure": {"cell": {"a": 4.461, "c": 5.22}, "sites": [["Mg", "1a", 0, 0, 0], ["Au", "1b", "1/3", "2/3", 0.182], ["Au", "1c", "2/3", "1/3", 0.8416], ["Zn", "1b", "1/3", "2/3", 0.6662], ["Al", "1c", "2/3", "1/3", 0.36]], "relaxed_in": "r²SCAN", "starting_structure": "a calculated one from the Alexandria database"}, "values": {"unscreened_plasma_energy_of_free_electrons_eV": 6.14, "least_unscreened_plasma_energy_over_polarisations_eV": 5.89, "polarisation_of_plasmon_and_onset": "none, as they are those of the mean ε", "lowest_plasmon_eV": 10.9, "interband_onset_eV": null, "reflectance_percent": {"450 nm": 58, "550 nm": 54, "633 nm": 50, "650 nm": 49}, "permittivity_at_633_nm": {"ε1": 8.7, "ε2": 23}, "dip_in_reflectance": {"wavelength_nm": 750, "reflectance_percent": 45}, "interband_ε2": {"0.5 eV": 20, "0.75 eV": 6.6, "1 eV": 12, "1.25 eV": 19, "1.5 eV": 13, "2 eV": 24, "3 eV": 18, "5 eV": 3.9}, "colour_CIELAB": {"L*": 79, "a*": -1, "b*": -4, "C*": 4}, "sunlight_absorbed_by_an_opaque_piece_percent": 40, "daylight_through_a_10_nm_film_percent": 18, "width_of_hyperbolic_range_eV": 0.0, "absorption_of_a_small_sphere_in_water_um2_per_um3": {"400 to 700 nm": 11, "700 to 1350 nm": 8.0}, "mean_interband_ε2_from_800_to_2500_nm": 13}, "ground_state": {"method": "r²SCAN", "program": "dft", "energy_above_hull_meV_per_atom": 16, "magnetic_order": "none"}, "notes_on_the_results": {"notes": ["The free electrons' plasma energy is 6.14 eV (6.3 across c and 5.9 along c). The mean ε₁ first rises through zero at 1.55 eV, but with an ε₂ of 13 that is too damped to count as a plasmon. The lowest zero that is sharp, or has little loss, is the plasmon at 10.90 eV.", "Up to 8 eV, the mean ε₂ of the transitions between bands has local peaks of 20 at 1.2 eV and 25 at 2.2 eV. It is already over 1 at 0.3 eV, the lowest energy that is looked at, so no onset is given. A clear window, in which it stays under 1 just above the plasmon, is looked for only where the plasmon lies under 5 eV.", "At 633 nm, by axis, ε is 5.0 + 16i across c and 16 + 38i along c. Depending on the polarisation, it reflects 45% across c and 60% along c, a contrast of 15 points.", "Between 0.5 and 5 eV, a small sphere of it in water absorbs with its most prominent peak at 1.53 eV, where its cross-section for each volume is 12 μm² per μm³ and ε is −2.6 + 13i for the polarisation that absorbs most. By 5 eV that cross-section has risen further, to 135. The sphere's plasmon needs ε₁ near −3.5 and a small ε₂.", "From 2.14 eV to 2.82 eV, ε₁ is negative for one polarisation and positive for another, and that is the widest of several such stretches. But to count as hyperbolic it has to be larger in size than ε₂ in both, and no such range is 0.05 eV wide. Within that stretch it comes nearest at 2.32 eV, where ε is 3.2 + 17i across c and −7.4 + 38i along c."]}, "run_times": {"this_property": ["r²SCAN single point with independent-particle optics (5 atoms, 900 k-points, 60 bands, k·p interpolation between the k-points): 47 s on 4 vCPUs (AMD EPYC)."]}}